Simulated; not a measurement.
{"property": "adsorption energy", "adsorbate": "O2", "adsorbate_name": "oxygen", "adsorbate_formula": "O2", "surface": "bare monoclinic WO₃(001)", "series": ["Adsorption of oxidants on bare monoclinic WO₃(001), changing the oxidant", "Adsorption of O2 on bare oxides, changing the oxide"], "definition": "The energy of the slab with one adsorbate, less those of the relaxed clean slab and the free adsorbate, so that a negative one means binding. It has no zero-point, thermal or spin–orbit term.", "method": "Plane-wave PAW DFT, with a dipole correction and Gaussian smearing of 0.01 eV, extrapolated to none. r²SCAN+rVV10 relaxed the slabs at a cutoff of 570 eV with a shifted 2×2 mesh. rev-vdW-DF2, RPBE-D3, HSE06-D3 and ωB97M-V are self-consistent single points on those structures, at 510 eV (570 for ωB97M-V). D3 is the dftd3 library's, with zero damping for RPBE and Becke–Johnson damping for HSE06. The free adsorbate is in a box, at Γ. The DFT code's cutoffs are the middle of a smooth edge, and its single points have its search for lower electronic states. Its runs with the adsorbate are spin-polarised, with a free moment.", "slab": "The slab was cut from the bulk crystal, with 4 layers of octahedra, of which the lowest 2 are held. Half of the outer W keep their upright O. Its back is bare and relaxed. Its cell has 96 O and 32 W, and one adsorbate on one side, which is 0.92 per nm².", "search": "The learned potential PET-MAD with D3 proposed poses from 80 starts and 24 further moves. DFT took a few steps in 21 trials, starting with 0 or 2 unpaired electrons, and went on to relax 5. The search was for the whole molecule, and didn't look for its reactions, whose products may lie much lower. Starts were put in contact, so a barrier may lie between the gas and a structure here.", "known_errors": "Against 25 measured energies of small molecules on bare MgO, TiO₂ and ZnO, r²SCAN+rVV10 passed our check. It missed them by 0.12 eV on average (20% of their mean), always binding too strongly, and changes between like cases by 0.08 eV (23%). The other methods' errors in the energies were 9% in rev-vdW-DF2, 17% in RPBE-D3, 24% in HSE06-D3 and 19% in ωB97M-V. None of those adsorbates was a radical or a reactive fragment, so this case counts as unchecked. In 76 adsorptions of molecules on silicon and, less often, its oxide and nitride, mostly weak ones, the mean differences from our values corrected to CCSD(T) were 8% (0.05 eV) for r²SCAN+rVV10, 10% for rev-vdW-DF2, 12% for ωB97M-V, 15% for RPBE-D3 and 17% for HSE06-D3. In 70 random cases, two searches that were at least as thorough as this one differed by over 0.05 eV in five (by up to 1.2 eV, or about 50%), and in a sixth only one of them found a minimum with the molecule whole. So a lower structure is missed in a few per cent or more. In 25 cases, 1.3 to 2 times the area moved the energy by 0.02 eV on average (1%), and 0.19 at most. In 27 cases on nine crystalline faces, a slab half as thick again moved it by 0.01 eV on average (1%) and 0.08 at most, but on rutile TiO₂(110) the thickness moved it by up to 0.3 eV (12%).", "notes": ["The crystal's relaxed lattice is up to 2.5% from the measured one (Acta Cryst. B 25, 1420), and the slab's W planes lie 3 to 4% further apart than in that relaxed crystal."], "adsorption_energy_eV": {"r²SCAN+rVV10": -0.29, "rev-vdW-DF2": -0.2, "RPBE-D3": -0.12, "HSE06-D3": -0.19, "ωB97M-V": -0.25}, "agreement": "The 5 functionals agree on the sign. They span 0.17 eV, or 59% of r²SCAN+rVV10's value.", "in_r²SCAN+rVV10": {"geometry": {"about": "A bond here is a distance within 0.4 Å of the sum of two covalent radii, or 0.3 Å with H, and a partial one within about 0.7 Å.", "binding": "Its O is near enough to the surface's W for a long or partial bond.", "bonds_to_the_surface": {"adsorbate O to surface W (which had bonds to 5 O)": {"ang": [2.72], "bond_index_ICOBI": [0.08]}}, "height_of_its_lowest_O_over_the_outermost_O_ang": 0.28, "its_most_changed_bonds_free_and_adsorbed_ang": {"O–O": [[1.205, 1.205]]}, "largest_move_in_the_slab_but_for_H_ang": {"O": 0.05}, "shortest_distance_to_its_periodic_images_ang": 9.69}, "parts_of_the_energy_eV": {"straining_the_slab": 0.01, "straining_the_adsorbate": 0.0, "joining_the_two_in_those_shapes": -0.3}, "rVV10's_term_within_the_whole_eV": -0.14, "bader_charges_e": {"net_on_the_adsorbate's_atoms": 0.01, "at_its_closest_bonds_before_and_after": {"adsorbate O": [0.0, -0.06], "surface W (which had bonds to 5 O)": [3.13, 3.13]}}, "dipole_of_the_free_adsorbate_debye": 0.0, "shift_of_the_vacuum_level_on_adsorption_eV": -0.18, "moments_muB": {"free_adsorbate": 2.0, "clean_slab": 0.0, "slab_with_the_adsorbate": 2.0, "of_which_on_the_adsorbate_by_hirshfeld": 1.95}, "vibrations": {"about": "Harmonic and unscaled. The slab is fixed. Modes against the surface are rough, and those under 100 cm⁻¹ aren't listed.", "free_per_cm": [1627], "adsorbed_per_cm": [1613, 166], "change_of_zero_point_energy_on_adsorption_eV": 0.03}, "structure": {"about": "In Å, from the slab's nearest atom, with z along the outward normal.", "cell_ang": [[10.416, 0.0, 0.0], [-0.042, 10.416, 0.0], [0.0, 0.0, 33.0]], "adsorbate": ["O -0.05 -0.80 3.43", "O 0.49 -0.03 2.68"], "nearest_atoms_of_the_slab": ["W 0.00 0.00 0.00", "O -1.33 -1.20 0.68", "O 1.19 -1.47 0.20", "O 1.46 1.13 0.14", "O -1.11 1.38 0.60", "O 2.64 2.21 2.39", "O 2.34 -2.65 2.39", "O -2.52 -2.98 2.40", "W 2.64 -2.59 0.73", "W 2.70 2.53 0.73"]}}, "orbital_levels_from_the_vacuum_eV": {"about": "A thin slab's edges differ from a thick crystal's, and may be those of either face. An empty level within 1.2 eV of the vacuum is left out.", "r²SCAN+rVV10": {"clean_slab_over_the_whole_zone": {"highest_filled": -8.24, "lowest_empty": -6.9}, "free_adsorbate": {"highest_filled": -7.38, "lowest_empty": -3.94}, "clean_slab_on_the_mesh": {"highest_filled": -8.37, "lowest_empty": -6.31}, "with_the_adsorbate_on_the_mesh": {"highest_filled": -8.2, "lowest_empty": -6.14, "shares_of_those_on_the_adsorbate": [0.0, 0.0]}}, "HSE06": {"clean_slab_over_the_whole_zone": {"highest_filled": -8.99, "lowest_empty": -6.78}, "free_adsorbate": {"highest_filled": -8.58, "lowest_empty": -3.29}, "clean_slab_on_the_mesh": {"highest_filled": -9.12, "lowest_empty": -6.17}, "with_the_adsorbate_on_the_mesh": {"highest_filled": -8.95, "lowest_empty": -5.99, "shares_of_those_on_the_adsorbate": [0.0, 0.0]}}}, "runs_below": "They are those on the slab with its adsorbate, and any that ran out of memory. The references' had like inputs, and are left out with their warnings. The first steps were stopped after six on purpose, which the DFT code can call a failure.", "run_times": ["search for poses with the learned potential PET-MAD-S 1.6.0 and D3 (130 atoms): 1,477 s on 16 vCPUs (AMD EPYC).", "r²SCAN+rVV10 first steps from several poses in the DFT code, 5 runs (130 atoms): 581 to 1,468 s each on 16 vCPUs (AMD EPYC, Intel Xeon).", "r²SCAN+rVV10 relaxation, 5 runs (130 atoms): 155 to 597 s each on 16 vCPUs (AMD EPYC, Intel Xeon).", "r²SCAN+rVV10 forces at displaced structures, for vibrations, in the DFT code (130 atoms): 1,292 s on 16 vCPUs (AMD EPYC).", "r²SCAN+rVV10 single point, 2 runs (130 atoms): 1,883 to 4,201 s each on 16 vCPUs (Intel Xeon).", "rev-vdW-DF2 and RPBE single points (130 atoms): 789 s on 16 vCPUs (AMD EPYC).", "run in the DFT code that needed more memory, 2 runs: 1,786 to 3,527 s each on 16 vCPUs (AMD EPYC).", "HSE06 single point (130 atoms): 2,938 s on 32 vCPUs (Intel Xeon).", "ωB97M-V single point (130 atoms): 15,685 s on 32 vCPUs (AMD EPYC)."]}